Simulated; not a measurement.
{"formula": "IrSi", "space_group": "Pnma", "property": "plasma frequency and Fermi velocity", "method": {"name": "r²SCAN", "program": "The DFT code and BoltzTraP2 26.3.1", "known_error": "In our tests on 28 metals, its plasma frequencies missed the measured ones by 13% in the median and were mostly too high, most of all in the magnets Fe and FeSn, at 1.7 and 2.6 times the measured."}, "notes": ["BoltzTraP2 interpolated the bands from 762 irreducible k-points. The sums over the Fermi surface are at 300 K, without spin–orbit coupling. The plasma frequency is Drude's, unscreened. All electrons are taken to have one mean free path λ, which isn't calculated. Correlations that make electrons heavier are left out."], "caution": "The crystal's structure or ground state is in some doubt; see the notes after the results.", "structure": {"cell": {"a": 5.542, "b": 3.251, "c": 6.272}, "sites": [["Ir", "4c", 0.0013, 0.25, 0.2053], ["Si", "4c", 0.1813, 0.25, 0.5631]], "relaxed_in": "r²SCAN", "starting_structure": "a measured one from the Crystallography Open Database"}, "values": {"plasma_frequency_eV": 3.84, "rms_fermi_velocity_1e5_m_per_s": 4.98, "resistivity_times_mean_free_path_1e-16_ohm_m2": 17.1, "lowest_plasma_frequency_eV": 1.84, "highest_plasma_frequency_eV": 5.67, "resistivity_times_mean_free_path_along_best_axis_1e-16_ohm_m2": 8.27, "resistivity_times_mean_free_path_along_worst_axis_1e-16_ohm_m2": 68.0}, "ground_state": {"method": "r²SCAN", "program": "dft", "energy_above_hull_meV_per_atom": 0, "magnetic_order": "none"}, "notes_on_the_results": {"notes": ["The plasma frequency is 5.67 eV along b, 2.97 along c and 1.84 along a, with a root mean square of 3.84.", "The resistivity times λ is 8.27 × 10⁻¹⁶ Ω m² along b, 25.3 along c and 68.0 along a, with a harmonic mean of 17.1.", "The remaining notes are on the crystal's structure and ground state.", "Learned potentials relaxed some other structures of this formula and put them higher, and DFT didn't calculate them, so one may still be lower."]}, "run_times": {"this_property": ["r²SCAN single point with band energies (8 atoms, 400 k-points, bands at 117 k-points): 8 s on 4 vCPUs (AMD EPYC).", "r²SCAN single point with band energies, 4 runs (8 atoms, 400 k-points): from 6 s (bands at 305 k-points) to 9 s (bands at 762 k-points) on 16 vCPUs (AMD EPYC), summing to 27 s.", "BoltzTraP2, band interpolation and Boltzmann transport, 3 runs (8 atoms, 6 bands): from 6 s (117 irreducible k-points) to 8 s (762 irreducible k-points) on 4 vCPUs (AMD EPYC), summing to 20 s.", "Together these used 9.1 vCPU-minutes."]}}